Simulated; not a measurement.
{"material": "amorphous Ti₀.₉Al₀.₁O₁.₉₅ on Ge", "family": "amorphous insulators on silicon, germanium and other cubic channels", "design": {"channel": "Ge", "host": "Ti", "guest": "Al", "share": 0.1, "nitrogen": 0}, "what": "one cell of amorphous Ti₀.₉Al₀.₁O₁.₉₅", "formula": "Al4Ti32O70", "method": "Quenched from the melt with the learned potential PET-MAD, which also gave the vibrations, and relaxed with its cell in r²SCAN (our DFT code). The gap with vibrations is from one snapshot, so its difference from the gap at rest is noisy. A gap is at Γ. It passes over one filled level for every 20 anions, and up to as many empty ones that are spread over fewer than ten atoms. The number of empty levels that are passed over is 0 in r²SCAN, 0 in HSE06, and in dielectric-dependent PBE0 0 at rest and 4 in the snapshot. So those four gaps may not all end on the same level. With no empty level passed over in each, and the same filled ones, the gaps would be 3.37, 4.55, 5.06 and 4.52 eV. Our DFT code is version 0.2.0, and VASP is version 6.6.1, in our patched build r10. PET-MAD gives forces in two ways, as the gradient of its energy and by a quicker direct prediction, which needn't agree with it. This cell was quenched with the gradient, and the glasses in the method's own check against measurements with the direct forces. The optical permittivity is from r²SCAN in VASP.", "check_against_measurements": {"summary": "This method failed its check, against internal photoemission from one group on 12 channels and photoemission from seven groups on silicon. Between channels, a change in the insulator's conduction edge over the channel's valence edge was 0.68 eV off (root mean square), where 0.5 was allowed and predicting no change gives 0.70. A change of insulator was 0.69 eV off for electrons, against 0.64, and 0.87 for holes, against 0.92. Without silica, both were about twice as far off as predicting no change. Against internal photoemission, the conduction edges of insulators other than silica lay 0.5 eV too low on silicon, on average, and 0.5 eV too high on germanium. Barriers for holes were 0.7 eV too high on average, and Al₂O₃'s and HfO₂'s on silicon 0.9 to 2.3 eV too high. Nine of the alloy channels weren't compared, SiGe among them. The channel's gap, which the barrier for electrons subtracts, is unchecked, as are the density, the permittivity and the bonds.", "properties": {}}, "caveats": ["By our own rule, a cell is partly crystallised if its cations' strongest Bragg peak is over half a perfect crystal's. Glassy ones have 0.15 to 0.4 of it, and some lie between.", "The hybrid's gaps of these glasses can miss those of real films by about 2 eV either way. Silica's is 9.9 eV against a measured 8.9 (Afanas'ev and Stesmans, 2000)."], "quench_ps": 14.4, "partly_crystallised": false, "density_g_cm3": 3.387, "optical_permittivity_zz": 4.472, "gap_ev": {"r2scan": 3.368, "hse06": 4.549, "dielectric_dependent_pbe0": 5.063, "dielectric_dependent_pbe0_with_vibrations": 4.766}, "cations": {"Al": {"anions_around": 4.25, "median_bond_angstrom": 1.775}, "Ti": {"anions_around": 5.375, "median_bond_angstrom": 1.922}}, "largest_force_left_ev_angstrom": 0.028, "structure_from_learned_potential": {"lattice_angstrom": [[11.059, 0.0, 0.0], [0.0, 11.059, 0.0], [0.0, 0.0, 11.059]], "sites_fractional": [["Ti", 0.5039, 0.9416, 0.8829], ["Ti", 0.1317, 0.1721, 0.5762], ["Al", 0.7326, 0.0081, 0.0476], ["O", 0.514, 0.2938, 0.699], ["O", 0.5657, 0.5979, 0.3938], ["Ti", 0.4971, 0.6403, 0.7645], ["O", 0.305, 0.7527, 0.4915], ["Ti", 0.0515, 0.4855, 0.0425], ["O", 0.165, 0.0996, 0.9708], ["O", 0.875, 0.9911, 0.7562], ["O", 0.0635, 0.578, 0.8703], ["O", 0.8536, 0.4001, 0.8362], ["O", 0.5957, 0.7554, 0.587], ["Ti", 0.4302, 0.1254, 0.6271], ["O", 0.5232, 0.0422, 0.7465], ["O", 0.5594, 0.3545, 0.9621], ["O", 0.1396, 0.3433, 0.1232], ["O", 0.0501, 0.8415, 0.8575], ["O", 0.9475, 0.1533, 0.9664], ["Ti", 0.0207, 0.0237, 0.0416], ["O", 0.0918, 0.3652, 0.9065], ["Ti", 0.8259, 0.2623, 0.9477], ["O", 0.7296, 0.1923, 0.836], ["O", 0.3582, 0.9963, 0.5458], ["O", 0.4172, 0.6081, 0.6147], ["Ti", 0.7774, 0.2757, 0.2142], ["Ti", 0.7785, 0.0796, 0.4737], ["Ti", 0.2426, 0.6672, 0.6315], ["O", 0.7945, 0.6427, 0.4989], ["Al", 0.5444, 0.4268, 0.103], ["Ti", 0.8254, 0.8402, 0.2283], ["O", 0.1574, 0.9002, 0.0607], ["O", 0.4107, 0.529, 0.8431], ["O", 0.7188, 0.1696, 0.3496], ["O", 0.509, 0.0677, 0.2837], ["O", 0.3794, 0.2848, 0.3346], ["Ti", 0.3041, 0.0286, 0.0751], ["O", 0.3167, 0.9479, 0.2261], ["O", 0.8473, 0.6724, 0.7764], ["Ti", 0.7431, 0.8145, 0.5206], ["Ti", 0.9586, 0.6571, 0.556], ["O", 0.8333, 0.3767, 0.0773], ["O", 0.9515, 0.5144, 0.6476], ["O", 0.4726, 0.9922, 0.053], ["Ti", 0.482, 0.7031, 0.4838], ["Ti", 0.9548, 0.6932, 0.8917], ["O", 0.991, 0.8028, 0.2428], ["Ti", 0.4602, 0.3694, 0.8402], ["O", 0.8765, 0.9313, 0.0674], ["O", 0.9249, 0.2423, 0.2585], ["Ti", 0.321, 0.906, 0.4207], ["O", 0.7443, 0.179, 0.6064], ["O", 0.6721, 0.9149, 0.1633], ["O", 0.3292, 0.2836, 0.89], ["O", 0.1672, 0.5749, 0.0979], ["Ti", 0.2347, 0.3032, 0.2743], ["Ti", 0.6909, 0.4972, 0.4345], ["O", 0.2065, 0.4588, 0.3234], ["O", 0.9047, 0.6171, 0.029], ["O", 0.655, 0.5406, 0.0976], ["O", 0.4639, 0.7557, 0.1601], ["O", 0.8993, 0.8268, 0.5799], ["O", 0.7278, 0.4287, 0.5992], ["Ti", 0.1102, 0.5817, 0.2795], ["O", 0.5315, 0.1633, 0.5104], ["Ti", 0.7892, 0.5079, 0.7354], ["Ti", 0.3437, 0.6501, 0.1303], ["O", 0.0867, 0.7407, 0.6403], ["O", 0.053, 0.0442, 0.2028], ["O", 0.2989, 0.1855, 0.1283], ["O", 0.5175, 0.7885, 0.8451], ["O", 0.0483, 0.6244, 0.429], ["Ti", 0.0034, 0.904, 0.6964], ["O", 0.3028, 0.718, 0.9846], ["Ti", 0.5333, 0.2192, 0.3342], ["Al", 0.016, 0.1372, 0.3284], ["O", 0.3262, 0.9574, 0.8966], ["Ti", 0.7229, 0.0551, 0.7479], ["O", 0.5923, 0.312, 0.2049], ["Ti", 0.14, 0.8675, 0.2383], ["O", 0.1931, 0.5092, 0.6721], ["O", 0.941, 0.0912, 0.4607], ["O", 0.2272, 0.7191, 0.2532], ["Ti", 0.0699, 0.4344, 0.7432], ["O", 0.7464, 0.163, 0.0823], ["O", 0.1451, 0.2082, 0.3919], ["Ti", 0.5076, 0.9111, 0.2132], ["O", 0.9829, 0.5096, 0.2068], ["O", 0.2867, 0.7555, 0.7561], ["O", 0.101, 0.0205, 0.6485], ["O", 0.5957, 0.3617, 0.4427], ["O", 0.0572, 0.2867, 0.66], ["O", 0.4811, 0.8451, 0.3773], ["O", 0.7771, 0.6933, 0.2369], ["Al", 0.6294, 0.2943, 0.5861], ["O", 0.7719, 0.445, 0.3001], ["O", 0.1581, 0.9295, 0.3903], ["Ti", 0.2278, 0.8257, 0.8989], ["O", 0.674, 0.9735, 0.9046], ["O", 0.7083, 0.9631, 0.5912], ["O", 0.2802, 0.2027, 0.6255], ["Ti", 0.2017, 0.2597, 0.9877], ["O", 0.7766, 0.9041, 0.3801], ["O", 0.6344, 0.5557, 0.7771], ["Ti", 0.8005, 0.5449, 0.1533], ["O", 0.4071, 0.5016, 0.13]]}, "structure_after_r2scan": {"lattice_angstrom": [[11.274, 0.128, 0.186], [0.128, 10.961, 0.099], [0.186, 0.099, 10.956]], "sites_fractional": [["Ti", 0.5004, 0.9404, 0.8847], ["Ti", 0.1603, 0.1685, 0.5807], ["Al", 0.732, 0.0104, 0.0466], ["O", 0.518, 0.2908, 0.701], ["O", 0.5765, 0.6104, 0.395], ["Ti", 0.5074, 0.6452, 0.7541], ["O", 0.3057, 0.7611, 0.4928], ["Ti", 0.0545, 0.486, 0.0382], ["O", 0.1657, 0.1008, 0.9734], ["O", 0.8787, 0.9867, 0.7568], ["O", 0.0646, 0.5734, 0.8645], ["O", 0.8524, 0.4028, 0.8338], ["O", 0.5869, 0.7563, 0.5941], ["Ti", 0.4303, 0.1322, 0.6309], ["O", 0.5126, 0.0395, 0.746], ["O", 0.5702, 0.3612, 0.9606], ["O", 0.1406, 0.3416, 0.1239], ["O", 0.0521, 0.8404, 0.8533], ["O", 0.9496, 0.1556, 0.9646], ["Ti", 0.0208, 0.0259, 0.0426], ["O", 0.097, 0.3603, 0.9019], ["Ti", 0.8252, 0.2633, 0.9461], ["O", 0.7371, 0.1915, 0.8361], ["O", 0.332, 0.0298, 0.5333], ["O", 0.418, 0.609, 0.6103], ["Ti", 0.778, 0.2757, 0.2168], ["Ti", 0.7674, 0.0683, 0.4706], ["Ti", 0.2481, 0.6671, 0.6315], ["O", 0.7935, 0.6363, 0.519], ["Al", 0.5505, 0.4348, 0.1015], ["Ti", 0.8201, 0.8413, 0.2302], ["O", 0.1555, 0.8967, 0.0625], ["O", 0.4222, 0.5321, 0.8378], ["O", 0.7121, 0.1663, 0.3471], ["O", 0.5051, 0.0742, 0.2753], ["O", 0.3744, 0.2821, 0.3382], ["Ti", 0.2984, 0.0238, 0.0776], ["O", 0.3085, 0.9469, 0.2334], ["O", 0.8574, 0.6736, 0.765], ["Ti", 0.7414, 0.8065, 0.5311], ["Ti", 0.9623, 0.6587, 0.5575], ["O", 0.8324, 0.3779, 0.0769], ["O", 0.9608, 0.5071, 0.6423], ["O", 0.4646, 0.9888, 0.0542], ["Ti", 0.482, 0.7114, 0.4828], ["Ti", 0.9577, 0.6926, 0.8827], ["O", 0.9827, 0.8129, 0.2476], ["Ti", 0.4673, 0.3708, 0.8439], ["O", 0.8748, 0.938, 0.0706], ["O", 0.922, 0.2416, 0.2636], ["Ti", 0.3108, 0.9182, 0.42], ["O", 0.7404, 0.1702, 0.6054], ["O", 0.6683, 0.9153, 0.163], ["O", 0.3412, 0.2868, 0.9045], ["O", 0.1669, 0.5719, 0.0923], ["Ti", 0.2335, 0.2928, 0.2749], ["Ti", 0.6922, 0.497, 0.4368], ["O", 0.198, 0.4484, 0.326], ["O", 0.9055, 0.6218, 0.025], ["O", 0.6581, 0.5485, 0.0951], ["O", 0.4575, 0.7574, 0.1695], ["O", 0.902, 0.828, 0.5722], ["O", 0.734, 0.4174, 0.5954], ["Ti", 0.1071, 0.5726, 0.2746], ["O", 0.5342, 0.1619, 0.5091], ["Ti", 0.7967, 0.5067, 0.7228], ["Ti", 0.344, 0.6534, 0.1336], ["O", 0.0885, 0.7379, 0.6359], ["O", 0.0548, 0.0466, 0.2036], ["O", 0.2938, 0.1788, 0.1345], ["O", 0.5168, 0.7866, 0.8461], ["O", 0.0387, 0.6267, 0.4198], ["Ti", 0.0068, 0.9013, 0.6879], ["O", 0.3071, 0.7188, 0.9851], ["Ti", 0.5303, 0.2226, 0.3338], ["Al", 0.0124, 0.134, 0.334], ["O", 0.3251, 0.956, 0.8972], ["Ti", 0.7305, 0.0514, 0.7506], ["O", 0.5937, 0.3189, 0.2071], ["Ti", 0.132, 0.8648, 0.2444], ["O", 0.2, 0.5055, 0.666], ["O", 0.923, 0.0702, 0.4499], ["O", 0.2173, 0.7132, 0.2522], ["Ti", 0.0786, 0.4286, 0.7359], ["O", 0.7466, 0.1649, 0.0833], ["O", 0.1427, 0.1971, 0.3963], ["Ti", 0.5063, 0.9145, 0.2153], ["O", 0.9821, 0.5069, 0.2011], ["O", 0.2833, 0.7585, 0.7541], ["O", 0.1042, 0.0208, 0.6468], ["O", 0.5923, 0.3679, 0.4456], ["O", 0.0672, 0.2811, 0.6509], ["O", 0.4761, 0.86, 0.3836], ["O", 0.7819, 0.6917, 0.2389], ["Al", 0.6315, 0.2905, 0.5848], ["O", 0.7721, 0.4447, 0.2996], ["O", 0.1488, 0.9232, 0.3974], ["Ti", 0.2272, 0.8266, 0.9006], ["O", 0.6686, 0.9752, 0.9066], ["O", 0.7075, 0.9533, 0.6049], ["O", 0.2902, 0.2209, 0.6512], ["Ti", 0.2046, 0.2606, 0.9885], ["O", 0.7586, 0.8951, 0.3859], ["O", 0.645, 0.5642, 0.7653], ["Ti", 0.8012, 0.5453, 0.1478], ["O", 0.4112, 0.5041, 0.1322]]}, "run_times": ["r²SCAN and HSE06 on the channel's crystal in our DFT code (8 atoms): 44 s on 16 vCPUs (Intel Xeon).", "melt and quench of the insulator on the channel with PET-MAD, 10 runs (231 atoms): 935 to 1,271 s each on 16 vCPUs (AMD EPYC).", "r²SCAN relaxation of the stack in our DFT code, 10 runs (231 atoms): 268 to 1,085 s each on 16 vCPUs (AMD EPYC, Intel Xeon).", "melt, quench and vibrations of the glass with PET-MAD, on its energy's gradient, 6 runs (106 atoms): 1,972 to 2,192 s each on 4 vCPUs (Intel Xeon).", "r²SCAN relaxation of the glass in our DFT code, 6 runs (106 atoms): 150 to 600 s each on 16 vCPUs (AMD EPYC).", "levels of the glass in our DFT code, once with HSE06 and twice with dielectric-dependent PBE0, 6 runs (106 atoms): 259 to 404 s each on 16 vCPUs (AMD EPYC)."]}